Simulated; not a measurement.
{"formula": "MgGa2O4", "space_group": "P4_122", "property": "point defect", "of": {"defect": "Mg on Ga's site", "site": ["Ga", "4b", 0.5, 0.2427, 0]}, "method": {"name": "r²SCAN supercell at one k-point, searched from several starting structures in PBEsol, relaxed in VASP, given its energies by single points in our DFT code, corrected for its size, and set against HSE06's band edges", "program": "VASP 6.6.1 for the supercells' structures, with our DFT code for their energies, our DFT code for the band edges and the permittivity, and pydefect 0.10.1 for the correction", "known_error": "This sort of defect wasn't checked systematically, but donors' levels deeper than 0.1 eV were 0.4 eV from measured ones on average, and anion vacancies' 0.6 eV, and localised holes were up to 0.8 eV too deep; formation energies were 0.5 eV off for Schottky and Frenkel pairs, nearly all in halides, and a like calculation of neutral oxygen vacancies was 0.8 eV off. All those tests but the oxygen vacancies' had VASP's energies for the supercells, and not our DFT code's. The cells weren't relaxed again in our DFT code, which would usually change the energies only slightly. A capture's relaxation and emission peak are more sensitive to that."}, "notes": ["Charges from +1 to −1 were calculated, in a supercell of 112 atoms whose images lie 11.7 Å apart. There, at one mean-value k-point, away from Γ, VASP relaxed eleven defect structures with PBEsol, and then, with r²SCAN, the best at each charge that the defect held. A relaxation stops, often at its first step in the second functional, once it is predicted to gain under 4 meV more in the first or 8 meV in the second, and that gain is counted. One that runs out of steps may have up to 50 meV left. The size correction (after Kumagai and Oba) uses a static permittivity of 9.5 to 9.6 by axis. Of two sites it is on the one that is lowest at a charge of −1, by 0.13 eV in PBEsol. Its other charges were started only there, and on another site its levels may differ.", "This Mg has no valence electron left to give once the defect's charge is −1, so at +1 the further holes are on the host's atoms. Only the nearest neighbours are listed, so longer bonds may be left out. HSE06 often makes so wide a gap too narrow, by a few tenths of an eV or, in the widest, by over 2 eV, so levels may lie further from one edge or both than is given, and one just inside the true gap may be missed. The edges' error also passes into the formation energies of charged states, and of those with a shallow or localised carrier.", "The remaining notes are on the crystal's structure and ground state.", "The gap in r²SCAN is typically 20 to 30% too narrow, by our tests."], "values": {"host_band_gap_eV": 4.76, "stable_charges": [1, 0, -1], "transition_levels": [{"charges": "+1/0", "above_valence_band_eV": null, "below_conduction_band_eV": null}, {"charges": "0/-1", "above_valence_band_eV": 1.43, "below_conduction_band_eV": 3.33, "kind": "hole localised at the defect"}], "formation_energy_with_fermi_level_at_valence_band_top_eV": {"+1": null, "0": 1.52, "-1": 2.95}, "formation_energy_with_fermi_level_in_mid_gap_eV": 0.57, "growth_for_these_energies": {"favours_the_defect": "most", "chemical_potentials_from_elements_at_0_K_eV": {"Mg": -4.85, "Ga": -3.75}, "in_equilibrium_with": ["O₂ gas at 1000 K and 1 bar", "solid MgO from the Materials Project"]}, "opposite_growth": {"chemical_potentials_from_elements_at_0_K_eV": {"Mg": -2.96, "Ga": -0.18}, "in_equilibrium_with": ["solid Ga₂O₃ from the Materials Project", "solid GaO from our own calculations"], "adds_to_formation_energy_eV": 1.68}, "unpaired_electrons": {"+1": null, "0": 1, "-1": 0}, "capture_of_a_carrier": {"charge_before": 0, "captures": "electron", "zero_phonon_line_eV": 3.33, "relaxation_energy_eV": 1.14, "mean_phonon_energy_meV": 60, "huang_rhys_factor": 19.1, "classical_barrier_to_nonradiative_capture_eV": 1.05, "emission_peak_if_radiative_eV": 2.19, "emission_width_at_300_K_eV": 0.68}}, "structure": {"cell": {"a": 5.849, "c": 8.264}, "sites": [["Mg", "4a", 0, 0.2448, 0], ["Ga", "4b", 0.5, 0.2427, 0], ["Ga", "4c", 0.2533, 0.2533, 0.375], ["O", "8d", 0.0106, 0.2579, 0.751], ["O", "8d", 0.258, 0.4865, 0.9899]], "relaxed_in": "r²SCAN", "starting_structure": "a calculated one from the Open Quantum Materials Database"}, "ground_state": {"method": "r²SCAN", "program": "our DFT code", "energy_above_hull_meV_per_atom": 0, "magnetic_order": "none"}, "notes_on_the_results": {"notes": ["Aligned by the mean electrostatic potential, HSE06's valence-band top lies 0.81 eV below r²SCAN's, and its conduction-band bottom 0.29 eV above r²SCAN's, whose gap is 3.66 eV with the supercell's settings. Unless it is said below, a deep level stays put while those edges move, so its depth changes by that edge's shift.", "The formation energies and levels are from single points in our DFT code with r²SCAN, at the same k-point, on the structures that VASP relaxed: the perfect cell's and the defect's at charges of +1, 0 and −1, and also as the trapped hole distorts it. The elements' energies are our DFT code's too, as the chemical potentials are. The structures, the spins, the orbitals that decide which states count and the relaxation that follows a capture are VASP's. So are r²SCAN's own gap and band edges above, and the energy by which the perfect crystal traps a carrier, which therefore compares only roughly with the energies here.", "The level (+1/0) isn't settled, since if the localised hole comes out too deep, it comes out too near the valence band. At the level (0/−1) the hole is localised on a pair of O that were 2.93 Å apart. Its energy is taken from the orbital that it empties, in the distorted cell with that orbital filled, since r²SCAN would spread it out, and moves with the valence-band top from r²SCAN to HSE06.", "At a charge of −1, it has 6 O at 2.02 to 2.07 Å, where Ga had 6 O at 1.96 to 2.01 Å. At a charge of +1, it has 6 O at 1.93 to 2.07 Å, where Ga had 6 O at 1.96 to 2.01 Å, and lies 0.3 Å off the site, and 2 O atoms have moved 0.7 Å off their sites, and two O have formed a bond of 1.52 Å. At a charge of 0 the defect has the localised hole. It is shared by two O, which close from 2.93 to 2.66 Å and hold 55% and 31% of its orbital.", "At a charge of 0 the defect can capture an electron from the conduction-band bottom, which frees 3.33 eV. The atoms then move, by 2.0 amu^½ Å in mass-weighted distance, and give 1.14 eV to phonons, so the emission peaks at 2.19 eV. Of that relaxation, 0.32 eV is the correction for the cell's size, mostly for the ions' polarisation beyond it. The motion and its forces are only those within the cell. By the forces that set off that motion, the phonons' mean energy is 60 meV, and so the Huang–Rhys factor is 19. That makes the band 0.61 eV wide at half its height in the cold, and 0.68 eV at 300 K. The two states' parabolas cross 1.1 eV up, which is the classical barrier to capture without light. Any error in HSE06's gap passes into these energies. Stiff modes rule the phonons' mean energy, so the Huang–Rhys factor is a lower bound. In our tests in GaN, this method's emission peaks were 0.15 to 0.9 eV too low.", "By this method a hole also traps itself in the perfect crystal, by 0.57 eV, so no more than the rest of its depth binds it to the defect.", "O₂ is taken as no richer than at 1000 K and 1 bar, and all else is at 0 K. With the Fermi level less than 1.80 eV below the conduction-band bottom its energy is below zero, so it would form until it had pushed the Fermi level back.", "With two or more holes, this defect may have a lower structure than the search found, since two O atoms can then bond, and not every pair was tried. So the values that this is likeliest to change aren't given, and the others are for the structures that were found."]}, "run_times": {"this_property": ["Our DFT code, r²SCAN single point (28 atoms, 36 k-points): 18 s on 4 vCPUs (AMD EPYC).", "Our DFT code, HSE06 single point (28 atoms, 32 k-points): 75 s on 16 vCPUs (AMD EPYC).", "Our DFT code, r²SCAN single point with band energies (28 atoms, 64 k-points, bands at 4 k-points): 19 s on 4 vCPUs (Intel Xeon).", "Our DFT code, r²SCAN DFPT Γ-point phonons, permittivity and Born charges with their ground state (28 atoms, 36 k-points, further k-points of its own for the field's response): 76 s on 16 vCPUs (AMD EPYC).", "pydefect, finite-size charge corrections, 19 runs: 2 to 4 s each on 4 vCPUs, summing to 46 s.", "Our DFT code, r²SCAN single point, 5 runs (112 atoms, 1 k-point): from 38 s (charged cell) to 75 s (spin-polarised) on 4 vCPUs (Intel Xeon), summing to 4.0 min.", "Our DFT code, r²SCAN single point with band energies (28 atoms, 64 k-points, bands at 14 k-points): 37 s on 4 vCPUs (Intel Xeon).", "Its runs, timed or not, include those on the perfect crystal, and any on an element, but not those behind its hull of competing phases."]}}